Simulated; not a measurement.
{"formula": "MgMnAu2", "space_group": "Fm-3m", "property": "relaxed structure and formation energy", "method": {"name": "r²SCAN", "program": "our DFT code", "known_error": "On magnetic metals in our tests, it missed measured formation enthalpies by 0.08 eV per atom and volumes by 2% on average. Its competing phases and elements may have used any of our builds. Put on one zero, their energies agreed within 0.13 meV per atom in nine of ten, but about one magnetic run in fifty ended in another state."}, "notes": ["A learned potential took the relaxation's first steps, and DFT finished it. No distortion of lower symmetry was looked for, except any that an order of spins or orbitals brings, so the crystal may be unstable against one.", "The values with spin–orbit coupling rest on a further run, with no atom moved and the spins started along c. All the others leave it out. In our tests on six compounds, our DFT code and VASP differed by 0.01 eV per atom on average in the coupling's effect on the formation energy.", "The hull is built from a list of measured and predicted phases of these elements, in the same method. Most of those were relaxed by a learned potential and then loosely by DFT, which in a few left the potential's cell as it was.", "In our tests the cohesive energies of 22 transition metals missed by 0.4 eV per atom on average, and a compound carries its elements' errors in proportion.", "The states at the Fermi level are averaged over about 0.1 eV.", "The formation energy is relative to hcp Mg, antiferromagnetic δ-Mn (lower in r²SCAN than its usual form) and fcc Au.", "Our list of phases has no other structure of this formula, so none was compared.", "r²SCAN can give a metal moments that are too large, or that the real one lacks, and can choose the wrong order."], "caution": "Some of these results are doubtful; see the notes after them.", "values": {"formation_energy_eV_per_atom": -0.455, "energy_above_hull_meV_per_atom": 23, "cohesive_energy_eV_per_atom": 3.4, "band_gap_eV": 0.0, "states_at_fermi_level_per_eV_per_atom": 0.35, "unenhanced_sommerfeld_coefficient_mJ_per_K2_per_mol_of_atoms": 0.84, "density_g_per_cm3": 11.6, "volume_Å3_per_atom": 16.93, "magnetic_order": "ferromagnetic", "kind_of_order_is_decided_in_this_method": false, "net_moment_μB_per_formula_unit": 4.32, "formation_energy_with_spin_orbit_eV_per_atom": -0.468, "band_gap_with_spin_orbit_eV": 0.0, "states_at_fermi_level_with_spin_orbit_per_eV_per_atom": 0.34, "dimensions_of_bonding": 3, "is_polar": false, "nearest_neighbours_Å": {"Mg–Au": 2.8, "Mn–Au": 2.8}, "neighbours": {"Mg": "8 Au at 2.80 Å and 6 Mn at 3.24 Å", "Mn": "8 Au at 2.80 Å and 6 Mg at 3.24 Å", "Au": "4 Mn at 2.80 Å, 4 Mg at 2.80 Å and 6 Au at 3.24 Å"}, "lowest_mixture_of_other_formulas": [{"formula": "MgAu", "space_group": "Pm-3m", "share_of_atoms": 0.5, "formation_energy_eV_per_atom": -0.61, "structure_is_from": "the Materials Project"}, {"formula": "MnAu", "space_group": "P4/mmm", "share_of_atoms": 0.5, "formation_energy_eV_per_atom": -0.345, "structure_is_from": "the Materials Project"}], "energy_above_that_mixture_meV_per_atom": 23}, "structure": {"cell": {"a": 6.47}, "sites": [["Mg", "4a", 0, 0, 0], ["Mn", "4b", 0.5, 0.5, 0.5], ["Au", "8c", 0.25, 0.25, 0.25]], "relaxed_in": "r²SCAN", "before_relaxation": {"source": "a calculated one from the Alexandria database", "space_group": "Fm-3m", "cell": {"a": 6.503}, "sites": [["Mg", "4a", 0, 0, 0], ["Mn", "4b", 0.5, 0.5, 0.5], ["Au", "8c", 0.25, 0.25, 0.25]]}}, "notes_on_the_results": {"notes": ["The relaxed crystal is itself among the listed phases, one built by analogy with a form of MnAu₂Zn.", "The magnetic order is undecided, since the lowest states are too close to rank with confidence."]}, "run_times": {"relaxation_and_ground_state": ["The learned potential PET-OMat, first guess at the structure, which DFT may not use (4 atoms): 8 s on 4 vCPUs (AMD EPYC).", "Our DFT code, r²SCAN single point, 6 runs (spin-polarised): from 6 s (4 atoms, 5×5×5 k-mesh) to 42 s (16 atoms, 128 k-points, light settings) on 4 vCPUs (Intel Xeon), summing to 2.0 min.", "Our DFT code, r²SCAN single point, 2 runs (spin-polarised): 12 s (8 atoms, 1,728 k-points) and 48 s (16 atoms, 864 k-points) on 16 vCPUs.", "Our DFT code, r²SCAN relaxation (4 atoms, 8×8×8 k-mesh, spin-polarised, 5 steps): 13 s on 4 vCPUs (Intel Xeon).", "Our DFT code, r²SCAN relaxation, 4 runs (spin-polarised): from 11 s (4 atoms, 15×15×15 k-mesh, 4 steps) to 1.9 min (16 atoms, 864 k-points, 5 steps) on 16 vCPUs (Intel Xeon), summing to 3.1 min.", "Our DFT code, r²SCAN single point with band energies (4 atoms, 3,456 k-points, bands at 108 k-points, spin-polarised): 30 s on 4 vCPUs (Intel Xeon).", "Our DFT code, r²SCAN single point with density of states (4 atoms, 2,000 k-points, spin-polarised): 25 s on 4 vCPUs (Intel Xeon).", "Our DFT code, r²SCAN+SOC single point with density of states (4 atoms, 2,000 k-points): 26 s on 16 vCPUs (Intel Xeon).", "Together these used 86 vCPU-minutes."]}}